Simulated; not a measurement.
{"formula": "La7OsBr12", "space_group": "R-3", "property": "refractive index and optical absorption", "method": {"name": "r²SCAN+rVV10 by independent particles, moved to HSE06's gap, without excitons, local fields, phonons or spin–orbit coupling", "program": "dft", "known_error": "We have no test on magnets, and in our tests on 54 other crystals with direct gaps over 1.2 eV, it missed the refractive index measured below the gap by 3% on average."}, "notes": ["The onsets share the error of HSE06's gap. We have no test on such magnets, and in our tests on 44 magnetic insulators of 3d metals HSE06 missed the measured gap by 0.7 eV on average.", "Coordinates of k are in the reciprocal axes of the conventional cell.", "The remaining notes are on the crystal's structure and ground state.", "r²SCAN+rVV10 can choose the wrong magnetic order, or give one to a crystal that really has none."], "caution": "Some of these results are doubtful; see the notes after them.", "values": {"refractive_index_at_long_wavelengths": 3.13, "electronic_permittivity": 10.3, "refractive_index_at_589_nm": 2.24, "refractive_index_at_589_nm_by_polarisation": {"across c": 2.31, "along c": 2.12}, "birefringence_at_long_wavelengths": 1.645, "birefringence_at_589_nm": 0.228, "abbe_number": null, "onset_of_direct_absorption_at_1_per_μm_eV": 0.42, "onset_above_band_gap_eV": 0.03, "onset_of_direct_absorption_at_10_per_μm_eV": 0.89, "direct_absorption_at_589_nm_per_μm": 10, "efficiency_of_an_ideal_solar_cell_0.5_μm_thick_by_direct_absorption_percent": 9.1}, "structure": {"cell": {"a": 15.41, "c": 10.306}, "sites": [["La", "3a", 0, 0, 0], ["La", "18f", 0.0427, 0.1656, 0.3406], ["Os", "3b", 0, 0, 0.5], ["Br", "18f", 0.0247, 0.5873, 0.1624], ["Br", "18f", 0.0488, 0.1862, 0.8467]], "relaxed_in": "r²SCAN+rVV10", "starting_structure": "a calculated one from the Alexandria database"}, "ground_state": {"method": "r²SCAN+rVV10", "program": "dft", "energy_above_hull_meV_per_atom": 25, "magnetic_order": "ferromagnetic", "kind_of_order_is_decided_in_this_method": false}, "notes_on_the_results": {"notes": ["Every transition is moved up by 0.18 eV, which makes the least direct gap 0.42 eV, as in HSE06. The band gap in HSE06 is 0.39 eV, and without phonons nothing is absorbed between the two.", "The transition across r²SCAN+rVV10's least direct gap, at a point near k = (0.39, 0.19, 0), is weak: its Kane energy 2|p|²/m is 0.42 eV, as a mean over polarisations (0.00 across c and 1.3 along c). The first transition at that point whose mean Kane energy is 1 eV or more lies 2.75 eV higher.", "Some polarisation reaches 1 per μm at 0.42 eV, and at 0.68 eV all of them do, a spread of 0.25 eV. By axis, it is first reached at 0.65 eV across c and 0.42 eV along c.", "Up to 7 eV, the mean ε₂, smoothed by 0.1 eV, has 6 peaks, of which the lowest in energy and the most prominent are 8.5 at 0.5 eV, 2.7 at 1.7 eV, 3.7 at 3.1 eV and 5.9 at 4.2 eV.", "Light of 589 nm lies above the direct gap, so the index there is the real part of a complex one, which we haven't tested and which can change fast with the wavelength. The mean index rises by 0.0857 from 656 to 486 nm, for an Abbe number of 14.5, which doesn't count, since the crystal absorbs at or near those wavelengths.", "The mean indices, the absorption, its onsets and the efficiency are from n and k averaged over the three principal polarisations, whose permittivities are the eigenvalues of the complex tensor. The electronic permittivity is the mean of those eigenvalues in the static limit, and so needn't be the mean index squared. At 589 nm the three polarisations have indices of 2.14, 2.24 and 2.35, and coefficients 4πk/λ of 13, 9.3 and 8.4 per μm. The calculated state has less symmetry than the space group, so the principal polarisations aren't those that the space group singles out, and this spectrum is that of one domain. A figure across c is from ε averaged over that plane. The onsets that are given for single polarisations are for linear ones, which needn't be these. Where the polarisations differ much, a real film or powder can be far from their mean, depending on its grains' size and orientation.", "Sunlight (AM1.5G) offers 67.0 mA/cm² above the band gap of 0.39 eV, of which a film 500 nm thick on a mirror, with no reflection at its front, absorbs 66.4. With only the radiative loss of a perfect absorber with that gap, a film's efficiency would be 9.1%.", "In a magnet one shift for all transitions is crude, and those within an ion's own shell, which colour many such crystals, are missing. Its magnetic order, with its orbitals, has less symmetry than the given structure, and so adds to any difference between polarisations. Domains, or warmth, would average that part out. If p, d or f levels of Os form a band edge, spin–orbit coupling mixes them, which can brighten a weak or forbidden transition, though not one that parity forbids, and can shrink the spread between polarisations. r²SCAN+rVV10 misplaces the f levels of La, so the transitions from or to them are unreliable.", "The order of its orbitals, or a slight distortion, splits polarisations that the given structure makes alike, so the spread of the onsets is unsure, and the birefringence may owe something to that order.", "Where absorption is strong near so narrow a direct gap, a small error in that gap changes the index greatly, even at long wavelengths. So the index, the permittivity and any birefringence may be far off.", "The remaining notes are on the crystal's structure and ground state.", "The magnetic order is undecided, since the orders that were compared may have ended in different structures or states.", "A distortion to a lower symmetry strains the crystal by up to 1.1% and shifts atoms by up to 0.08 Å, which is averaged out in the structure that is given.", "In r²SCAN+rVV10, a gap as narrow as this crystal's is often half the real one, or less."]}, "run_times": {"this_property": ["HSE06 single point with band energies, 3 runs (20 atoms, 18 k-points, spin-polarised): from 2.2 min (bands at 9 k-points) to 2.7 min (bands at 15 k-points) on 32 vCPUs (Intel Xeon), summing to 7.2 min.", "PBEsol+U single point (20 atoms, 8 k-points, spin-polarised): 37 s on 4 vCPUs (AMD EPYC).", "HSE06 single point (20 atoms, 18 k-points, spin-polarised): 93 s on 32 vCPUs (Intel Xeon).", "r²SCAN+rVV10 single point with independent-particle optics (20 atoms, 4×4×4 k-mesh, 298 bands, k·p interpolation between the k-points, spin-polarised): 1.8 min on 16 vCPUs (AMD EPYC).", "r²SCAN+rVV10 single point with independent-particle optics, with its SCF unconverged (20 atoms, 4×4×4 k-mesh, 1 k-point for the optics, 116 empty bands, spin-polarised): 7.2 min on 16 vCPUs (AMD EPYC).", "r²SCAN+rVV10 single point with independent-particle optics (20 atoms, 4×4×4 k-mesh, 1 k-point for the optics, 116 empty bands, spin-polarised): 5.6 min on 16 vCPUs (Intel Xeon).", "Together these used 8.6 vCPU-hours."]}}